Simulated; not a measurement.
{"formula": "ScAlO3", "space_group": "R-3", "property": "refractive index and optical absorption", "method": {"name": "r²SCAN by independent particles, moved to HSE06's gap, without excitons, local fields, phonons or spin–orbit coupling", "program": "dft", "known_error": "In our tests on 54 crystals with direct gaps over 1.2 eV, it missed the refractive index measured below the gap by 3% on average, while Abbe numbers were about a quarter too high, and absorption near the edge was often only half the measured."}, "notes": ["The onsets share the error of HSE06's gap. In our tests on 19 crystals other than halides to which it gave over 6 eV, HSE06 missed the measured gap, mostly an edge of absorption, by 0.65 eV on average, and was usually too narrow.", "Coordinates of k are in the reciprocal axes of the conventional cell.", "The remaining notes are on the crystal's structure and ground state.", "The gap in r²SCAN is typically 20 to 30% too narrow, by our tests."], "values": {"refractive_index_at_long_wavelengths": 1.88, "electronic_permittivity": 3.55, "refractive_index_at_589_nm": 1.91, "refractive_index_at_589_nm_by_polarisation": {"across c": 1.92, "along c": 1.88}, "birefringence_at_long_wavelengths": 0.04, "birefringence_at_589_nm": 0.042, "abbe_number": 51, "onset_of_direct_absorption_at_1_per_μm_eV": 6.47, "onset_above_band_gap_eV": 0.1, "onset_of_direct_absorption_at_10_per_μm_eV": 6.61, "direct_absorption_at_589_nm_per_μm": 0, "efficiency_of_an_ideal_solar_cell_0.5_μm_thick_by_direct_absorption_percent": 0.0}, "structure": {"cell": {"a": 5.031, "c": 13.729}, "sites": [["Sc", "6c", 0, 0, 0.1382], ["Al", "6c", 0, 0, 0.347], ["O", "18f", 0.0189, 0.3776, 0.9221]], "relaxed_in": "r²SCAN", "starting_structure": "a calculated one from the Open Quantum Materials Database"}, "ground_state": {"method": "r²SCAN", "program": "dft", "energy_above_hull_meV_per_atom": 70, "magnetic_order": "none"}, "notes_on_the_results": {"notes": ["Every transition is moved up by 1.35 eV, which makes the least direct gap 6.47 eV, as in HSE06. The band gap in HSE06 is 6.37 eV, and without phonons nothing is absorbed between the two.", "The transition across r²SCAN's least direct gap, at a point near k = (0.4, −0.39, 0.33), is weak: its Kane energy 2|p|²/m is 0.16 eV, as a mean over polarisations (0.19 across c and 0.08 along c). The first transition at that point whose mean Kane energy is 1 eV or more lies 2.46 eV higher.", "The polarisations' onsets lie close together: their spread, from where one reaches 1 per μm to where all do, is 0.01 eV.", "Up to 13 eV, the mean ε₂, smoothed, has peaks of 3.7 at 7.6 eV and 7.9 at 9.8 eV.", "The remaining notes are on the crystal's structure and ground state.", "Another structure of this formula, a measured one (COD 1544886) in space group Pnma, lies 55 meV per atom below the crystal."]}, "run_times": {"this_property": ["HSE06 single point with band energies (10 atoms, 4×4×4 k-mesh, bands at 3 k-points): 12 s on 16 vCPUs (AMD EPYC).", "r²SCAN single point with independent-particle optics, 2 runs (10 atoms, 196 k-points): 8 s (1 k-point for the optics, 28 empty bands) and 97 s (36 empty bands) on 4 vCPUs (AMD EPYC).", "Together these used 10 vCPU-minutes."]}}